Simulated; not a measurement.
{"formula": "SrNi2F8", "space_group": "C2", "property": "a calculation that gave no result", "of": {"calculation": "magnetocrystalline anisotropy", "settings": {"functional": "r2SCAN", "self-consistent": false}}, "method": {"name": "magnetocrystalline anisotropy, for the crystal as relaxed in r²SCAN+U (U = 2.4 eV on Ni)", "program": "dft"}, "notes": ["The remaining notes are on the crystal's structure and ground state.", "In our tests on five chlorides and bromides, the gap in r²SCAN with a U was up to 1.5 eV too narrow. We have tested no fluoride, whose gap may be several eV too narrow.", "r²SCAN+U can choose the wrong magnetic order, or give one to a crystal that really has none."], "caution": "The crystal's structure or ground state is in some doubt; see the notes after the results.", "structure": {"cell": {"a": 11.849, "b": 4.778, "c": 5.237, "beta": 108.34}, "sites": [["Sr", "2a", 0, 0, 0], ["Ni", "4c", 0.2487, 0.0793, 0.7465], ["F", "4c", 0.1036, 0.4534, 0.1966], ["F", "4c", 0.1036, 0.2079, 0.699], ["F", "4c", 0.1931, 0.7608, 0.9262], ["F", "4c", 0.1936, 0.9133, 0.4111]], "relaxed_in": "r²SCAN+U (U = 2.4 eV on Ni)", "starting_structure": "a calculated one from the Open Quantum Materials Database"}, "ground_state": {"method": "r²SCAN+U", "program": "dft", "energy_above_hull_meV_per_atom": 38, "magnetic_order": "ferromagnetic", "kind_of_order_is_decided_in_this_method": false}, "notes_on_the_results": {"notes": ["The anisotropy is not settled, since second variation couldn't be solved, and self-consistent runs alone aren't made for an order of so low a symmetry. The finest k-mesh has 135 points, with a smearing of 0.05 eV.", "The remaining notes are on the crystal's structure and ground state.", "The magnetic order is undecided, since the lowest states are too close to rank with confidence.", "The gap depends on the order: in r²SCAN+U and on the same k-points, another state, with opposed spins and no net moment, has a gap that is 0.15 eV wider."]}, "run_times": {"this_calculation": ["r²SCAN single point with force-theorem magnetic anisotropy, stopped by an error (11 atoms, 64 k-points, spin-polarised): 29 s on 16 vCPUs (AMD EPYC).", "r²SCAN single point, 2 runs (11 atoms, spin-polarised): 56 s (64 k-points) and 86 s (135 k-points) on 4 vCPUs (AMD EPYC).", "pymatgen, Ewald sums of magnetic dipoles: 1 s on 4 vCPUs (AMD EPYC).", "Together these used 17 vCPU-minutes."]}}